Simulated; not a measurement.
{"formula": "Ba2CuAuSb2", "space_group": "P-6m2", "property": "surface energy and work function", "of": {"face": "(1 0 -1 0)", "terminations": ["Cu (out of CuSb), with Sb (out of AuSb) at 1.35 Å and 2 Ba at 2.71 Å beneath it as cut", "Au (out of AuSb), with Sb (out of CuSb) at 1.36 Å and 2 Ba at 2.71 Å beneath it as cut"]}, "method": {"name": "r²SCAN+rVV10 on a slab", "program": "dft", "known_error": "In our r²SCAN tests, work functions were 0.2 eV too low on average and up to 0.7 (37 faces of 16 crystals), and five elements' mean surface energies within 21% of measurement; compounds' are untested."}, "notes": ["The surface stress is rough: in our test on one face of a metal, it went from 0.8 to 1.9 N/m with the mesh and the thickness.", "The cut isn't flat, but goes round some atoms.", "The slab's two sides differ, so its energy and stress are their means, and any pair of numbers is in the order of the terminations.", "The slab is bare and stoichiometric. A learned potential (PET-OMat) chose its cut and starting positions, from which r²SCAN+rVV10 relaxed it, with its middle held. A reconstruction may have been missed, and no other thickness was tried.", "The values leave out spin–orbit coupling."], "caution": "Some of these results are doubtful; see the notes after them.", "values": {"mean_surface_energy_J_per_m2": 0.79, "work_function_eV": null, "mean_tensile_surface_stress_averaged_over_directions_N_per_m": -0.3, "outer_atoms_move_out_from_slab_middle_A": [{"Cu": -0.65}, {"Au": -0.36}]}, "structure": {"cell": {"a": 4.691, "c": 9.384}, "sites": [["Ba", "2g", 0, 0, 0.2487], ["Cu", "1c", "1/3", "2/3", 0], ["Au", "1f", "2/3", "1/3", 0.5], ["Sb", "1d", "1/3", "2/3", 0.5], ["Sb", "1e", "2/3", "1/3", 0]], "relaxed_in": "r²SCAN+rVV10", "starting_structure": "a calculated one from the Open Quantum Materials Database", "slab": {"atoms": 24, "thickness_A": 16.3, "surface_cell": {"a": 4.69, "b": 9.38, "gamma": 90.0}}}, "ground_state": {"method": "r²SCAN+rVV10", "program": "dft", "energy_above_hull_meV_per_atom": 11, "magnetic_order": "none"}, "notes_on_the_results": {"notes": ["Those differ slightly, which adds to the error of any difference between the runs, and can by itself fail a check.", "The crystal has next to no gap, but the slab has one of 0.26 eV, and its Fermi level is taken at the middle of that. So its levels are unreliable, and aren't given as values.", "The cut breaks 9.1 Ba–Au (3.59 Å), 9.1 Ba–Cu (3.58 Å), 9.1 Ba–Sb (3.58 to 3.59 Å), 2.3 Au–Sb (2.71 Å) and 2.3 Cu–Sb (2.71 Å) bonds per nm², for the two new faces together.", "The remaining notes are on the crystal's structure and ground state.", "The crystal's relaxation began in space group P3m1 with 6 atoms in the primitive cell, and ended within 0.03 Å of the higher symmetry of space group P-6m2.", "The ground state's bands, in r²SCAN+rVV10, touch or overlap only slightly, and that functional can close a real gap.", "Spin–orbit coupling takes the ground state's density of states at the Fermi level from 0.05 to 0.02 per eV per atom."]}, "run_times": {"this_property": ["The learned potential PET-OMat, first guess at the structure, which DFT may not use (6 atoms): 9 s on 4 vCPUs (Intel Xeon).", "The learned potential PET-OMat, screening and relaxations of candidate slabs, 3 runs (at most 112 atoms): from 22 s (1 face) to 4.1 min (13 faces) on 16 vCPUs, summing to 5.0 min.", "r²SCAN+rVV10 relaxation in a fixed cell, 2 runs (cell with vacuum): 67 s (24 atoms, 32 k-points, 6 steps) and 2.5 min (42 atoms, 15 k-points, 5 steps) on 16 vCPUs.", "r²SCAN+rVV10 single point, 5 runs: from 21 s (6 atoms, 1,152 k-points) to 2.7 min (24 atoms, 72 k-points, cell with vacuum) on 16 vCPUs, summing to 6.8 min.", "r²SCAN+rVV10 single point with band energies, 2 runs (cell with vacuum): 1.9 min (24 atoms, 72 k-points, bands at 18 k-points) and 2.7 min (42 atoms, 35 k-points, bands at 17 k-points) on 16 vCPUs.", "r²SCAN+rVV10 relaxation in a fixed cell (24 atoms, 40 k-points, cell with vacuum, 4 steps): 6.9 min on 16 vCPUs (AMD EPYC).", "r²SCAN+rVV10 single point (24 atoms, 84 k-points, cell with vacuum): 7.1 min on 16 vCPUs (Intel Xeon).", "Together these used 9.1 vCPU-hours.", "These runs were for 3 cuts of its faces together."]}}